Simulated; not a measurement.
{"formula": "ScTi2Al", "space_group": "Cmcm", "property": "magnetic ground state among collinear orders", "method": {"name": "r²SCAN", "program": "dft", "known_error": "On metals with no moment on V to Ni or in an f shell in our tests, it told rightly whether a magnet has a net moment or is an antiferromagnet in 4 of 7, gave moments to 7 of 18 that have no magnetic order, and made weak magnets' moments several times too large. Its competing phases and elements may have used any of our builds. Put on one zero, their energies agreed within 0.13 meV per atom in nine of ten, but about one magnetic run in fifty ended in another state."}, "notes": ["The moments are spins alone, and a site's is that within a sphere whose radius is about 0.4 of its atom's shortest bond.", "A label such as Ti1 counts that element's sites, in the structure's order."], "caution": "Some of these results are doubtful; see the notes after them.", "values": {"magnetic_order": "antiferromagnetic", "kind_of_order_is_decided_in_this_method": true, "net_moment_μB_per_formula_unit": 0.0, "site_moments_μB": {"Ti1": [1.01, -1.01]}, "list_of_orders": [{"order": "the ground state's order (spins opposed in all of the Ti1–Ti1 pairs at 3.24 Å and none at 3.70 Å)", "energy_meV_per_magnetic_atom": -102}, {"order": "spins opposed in all of the Ti1–Ti1 pairs at 3.24 Å and all at 3.70 Å", "energy_meV_per_magnetic_atom": -89}, {"order": "spins opposed in all of the Ti1–Ti2 pairs at 2.87 Å, half of the Ti1–Ti1 pairs at 3.24 Å and all at 3.70 Å", "energy_meV_per_magnetic_atom": -48}, {"order": "parallel spins (0.6 μB on only half of the Ti)", "energy_meV_per_magnetic_atom": 0}]}, "structure": {"cell": {"a": 3.24, "b": 20.705, "c": 4.536}, "sites": [["Sc", "4c", 0, 0.2011, 0.25], ["Ti", "4c", 0, 0.5707, 0.25], ["Ti", "4c", 0, 0.9561, 0.25], ["Al", "4c", 0, 0.345, 0.25]], "relaxed_in": "r²SCAN", "starting_structure": "a calculated one from the Alexandria database"}, "ground_state": {"method": "r²SCAN", "program": "dft", "energy_above_hull_meV_per_atom": 76}, "notes_on_the_results": {"notes": ["By their coarse meshes of k-points, the list's energies can be several meV off.", "Spins are opposed in all of the Ti1–Ti1 pairs at 3.24 Å and in none at 3.70 Å. The spins form alternating (110) layers, 3.2 Å apart. Only some starts reach its moments, and DFT often gives such a metal moments that the real one lacks, so this one's may not be real.", "This is the lowest state found from 18 collinear starts. The list's distances and energies, per magnetic atom, are from rougher runs with fewer k-points, on one structure close to the final one. With the two compared states relaxed and with the full k-points, this state lies 73 meV per magnetic atom below the state without moments. The list leaves out further states, from −33 up. The atoms that count as magnetic here are half of the Ti.", "In its magnetic order, a distortion strains the crystal by up to 0.2% and shifts atoms by up to 0.02 Å, which is averaged out in the structure that is given."]}}